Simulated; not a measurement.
{"formula": "Ba2Ir3O9", "space_group": "I23", "property": "dilute substitutional solute", "of": {"solute": "Al"}, "method": {"name": "r²SCAN supercell, relaxed in a fixed cell and corrected for its strain", "program": "dft", "known_error": "In pure non-magnetic metals, plain r²SCAN missed 22 measured heats of solution by 0.13 eV on average and up to 0.5, 32 changes of volume by 0.6 Å³ and up to 3.8, with transition metals' the worst, and 18 bindings with a vacancy by 0.07 eV and up to 0.2, and all three heats at saturation were 0.3 to 0.7 eV too high; no compound was checked; no magnet was checked in this functional."}, "notes": ["An element's sites are numbered in the order in which the structure lists them.", "The values leave out spin–orbit coupling.", "The remaining notes are on the crystal's structure and ground state.", "Without a U, r²SCAN can turn an insulating oxide or halide with moments into a metal.", "The magnetic orders were compared without spin–orbit coupling, which is strong on Ir, and can change which is lowest.", "r²SCAN can give a metal moments that are too large, or that the real one lacks, and can choose the wrong order."], "caution": "Some of these results are doubtful; see the notes after them.", "values": {"replaces": "Ir", "heat_of_solution_from_its_element_eV": -5.59, "chemical_potential_of_the_replaced_atom_for_that_heat_from_its_element_eV": -0.7, "heat_of_solution_at_saturation_eV": 1.27, "change_of_volume_Å3_per_solute_atom": -4.0}, "structure": {"cell": {"a": 9.455}, "sites": [["Ba", "8c", 0.1893, 0.1893, 0.1893], ["Ir", "12e", 0.3435, 0.5, 0], ["O", "12d", 0.3594, 0, 0], ["O", "24f", 0.0154, 0.3433, 0.7053]], "relaxed_in": "r²SCAN", "starting_structure": "a calculated one from the Materials Project"}, "ground_state": {"method": "r²SCAN", "program": "dft", "energy_above_hull_meV_per_atom": 0, "magnetic_order": "antiferromagnetic"}, "notes_on_the_results": {"notes": ["Those differ slightly, which adds to the error of any difference between the runs, and can by itself fail a check.", "One atom of Al took the place of one of Ir or Ba or O in an antiferromagnetic supercell of 56 atoms that repeats every 8.2 Å, and the atoms were relaxed in the fixed cell. Each of 16 unlike sites was calculated.", "Its heat of solution on Ir is −5.59 eV, counted from fcc Al (space group Fm-3m), so dissolving it gives off heat. That is for the growth of the host that favours the solute most, with a chemical potential, counted from the element at 0 K, of −0.70 eV for Ir, in equilibrium with O₂ gas at 1000 K and 1 bar and solid Ba₂IrO₅ from Alexandria. The heat would be −5.53 eV on Ir, −5.51 eV on Ir, −5.51 eV on Ir, −1.69 eV on Ba, −1.66 eV on Ba, 0.41 eV on O1, 0.45 eV on O1, 0.51 eV on O1, 0.54 eV on O1, 0.56 eV on O2, 0.86 eV on O2, 0.90 eV on O2, 0.96 eV on O2, 0.99 eV on O2 and 1.09 eV on O2, in the growth that favours each. So those differences needn't be site preferences. The Al prefers the site of Ir to that of Ba by 3.98 eV where the host is grown poorest in Ir, the site of Ir to that of Ba by 3.85 eV where it is poorest in Ba, and the site of Ir to that of Ba by 3.79 eV where it is poorest in O. At saturation the heat on Ir is 1.27 eV, with chemical potentials, counted from the elements at 0 K, of −6.86 eV for Al and −0.70 eV for Ir, in equilibrium with O₂ gas at 1000 K and 1 bar, solid BaAl₂O₄ from the Materials Project and solid Ba₂IrO₅ from Alexandria. That heat depends on how stable solid Ba₂IrO₅ really is, for which only a predicted structure was used. The higher the heat at saturation, the less dissolves.", "With the Al on Ir, relaxing moves the nearest atoms: 6 O by 0.05 Å inwards on average. The Al stays on the site, and as nearest neighbours has 6 O at 1.90 to 1.96 Å. By the cell's stress and the host's bulk modulus, each atom of Al would shrink the crystal by 4.0 Å³, or 26% of a mean atom's volume. The Al itself has next to no moment. The cell has a net moment of 3.02 μB.", "On Ir the Al would change the volume by −4.7 Å³, and has 6 O at 1.91 to 1.95 Å. On Ir it would change the volume by −3.8 Å³, and has 6 O at 1.93 Å. On Ir it would change the volume by −3.8 Å³, and has 6 O at 1.91 to 1.94 Å. On Ba it would change the volume by −11.0 Å³, ends 1.15 Å off the site, and has 4 O at 1.87 to 1.94 Å. On O1 it would change the volume by +3.5 Å³, ends 1.80 Å off the site, and has 3 O at 1.75 to 1.81 Å.", "With the Al on O1 or O1, a check fails. It changes the moments of atoms over 5.0 Å away by up to 0.6 μB, so the supercell has left the crystal's magnetic state. With the Al on O2, a check fails. It changes the moments of atoms over 5.0 Å away by up to 0.4 μB, so the supercell has left the crystal's magnetic state. With the Al on O2, a check fails. It changes the moments of atoms over 5.0 Å away by up to 0.5 μB, so the supercell has left the crystal's magnetic state. With the Al on O2, a check fails. It changes the moments of atoms over 5.0 Å away by up to 0.3 μB, so the supercell has left the crystal's magnetic state. That bears only on a much dearer site's figure.", "No site between the atoms was calculated. Each cell was relaxed again after the Al had been pushed 0.3 Å off its place, so that no symmetry could hold it. That lowered the cell's energy by 2.45 eV for the lone Al on O1 and 2.42 eV for the lone Al on O1, and the results above are for those forms. That relaxation also gained 0.03 eV for the lone Al on O1, but a later run or check failed there, so the results above leave that out. A lower form may still have been missed. Zero-point motion and the entropy of vibrations are left out.", "The remaining notes are on the crystal's structure and ground state.", "In its magnetic order, a distortion shifts atoms by up to 0.02 Å, which is averaged out in the structure that is given.", "Spin–orbit coupling takes the ground state's density of states at the Fermi level from 0.33 to 0.49 per eV per atom.", "Spin–orbit coupling takes the ground state's largest spin moment from 0.42 to 0.13 μB."]}, "run_times": {"this_property": ["Choice of a supercell: 1 s on 16 vCPUs (AMD EPYC).", "r²SCAN single point, 23 runs (56 atoms, 180 k-points, spin-polarised): 3.0 to 13 min each on 16 vCPUs (AMD EPYC), summing to 3.5 h.", "r²SCAN relaxation in a fixed cell, with its SCF unconverged (56 atoms, 18 k-points, spin-polarised, 8 steps): 33 min on 16 vCPUs (AMD EPYC).", "r²SCAN relaxation in a fixed cell (56 atoms, 18 k-points, spin-polarised, 16 steps): 77 min on 32 vCPUs (AMD EPYC).", "r²SCAN relaxation in a fixed cell (56 atoms, 18 k-points, spin-polarised, 21 steps): 49 min on 16 vCPUs (AMD EPYC).", "r²SCAN relaxation in a fixed cell, 50 runs (56 atoms, 18 k-points, spin-polarised): from 66 s (5 steps) to 11 min (30 steps) on 16 vCPUs (AMD EPYC), summing to 2.6 h.", "Together these used 161 vCPU-hours.", "Its runs, timed or not, include those on the perfect crystal, but not any shared ones behind its elements' energies and its competing phases."]}}